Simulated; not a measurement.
{"formula": "KNa2AsBr6", "space_group": "R3", "property": "Bader charges", "method": {"name": "r²SCAN+rVV10, with Bader's analysis of the density", "program": "our DFT code", "known_error": "In our tests on over 100 crystals, our DFT code's and VASP's mean charges of an element differed by 0.01 e in the median, and by about 0.3 e at most, in perchlorates, where our DFT code's match a calculation with all the electrons."}, "notes": ["Sites are numbered by element in the order of the structure's list, and are given only where an element's atoms differ by 0.05 e or more.", "A Bader charge is not an oxidation state: in a salt it's usually smaller, and in an alloy it also counts how the atoms share the space.", "Our own script averages the atoms' charges, and gives any maximum of the density on a bond between two like atoms of a non-metal or metalloid to those atoms.", "The remaining notes are on the crystal's structure and ground state.", "The gap of a halide in r²SCAN+rVV10 is typically 25 to 35% too narrow, by our tests."], "structure": {"cell": {"a": 7.322, "c": 19.869}, "sites": [["K", "3a", 0, 0, 0], ["Na", "3a", 0, 0, 0.1895], ["Na", "3a", 0, 0, 0.7112], ["As", "3a", 0, 0, 0.5191], ["Br", "9b", 0.0296, 0.354, 0.1096], ["Br", "9b", 0.0708, 0.7063, 0.2662]], "relaxed_in": "r²SCAN+rVV10", "starting_structure": "a calculated one from the Alexandria database"}, "values": {"mean_charges_e": {"K": 0.84, "Na": 0.87, "As": 1.09, "Br": -0.61}, "charges_of_unlike_sites_e": {"Br1": -0.64, "Br2": -0.59}, "mean_basin_volumes_Å3": {"K": 21.6, "Na": 9.6, "As": 16.1, "Br": 41.0}}, "ground_state": {"method": "r²SCAN+rVV10", "program": "our DFT code", "energy_above_hull_meV_per_atom": 57, "magnetic_order": "none"}, "run_times": {"this_property": ["Our DFT code, r²SCAN+rVV10 single point with Bader charges (10 atoms, 5×5×5 k-mesh): 36 s on 4 vCPUs (Intel Xeon)."]}}